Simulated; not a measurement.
{"formula": "LiAg3Ru2O6", "space_group": "C2/m", "property": "lattice thermal conductivity", "of": {"temperature_K": 300}, "method": {"name": "the phonons' Boltzmann equation with three-phonon, four-phonon and isotope scattering but none by electrons or spins, and wave-like tunnelling between branches, on forces from r²SCAN", "program": "The DFT code, phono3py 4.13 and FourPhonon 1.3, with our own scripts for the force constants", "known_error": "In our test on six metals, against the lattice's part in published calculations that have the electrons' scattering, three came within 15% and three were about 2 to 4 times too high, and four carbides and nitrides that we checked for their high values were 4 to 9 times too high."}, "notes": ["The conductivity is a mean over directions, for the perfect lattice as it is at 0 K, whether or not that survives to this temperature.", "The force constants were fitted to the forces in 118 randomly displaced supercells, without the long-range forces of Born charges, which need a gap.", "The forces are those of the ferromagnetic state that was calculated, at 0 K. Heat that the spins carry is left out, and so is their scattering of phonons. That scattering would lower the lattice's part, above all where the spins are disordered.", "In r²SCAN the crystal has no gap, or one of under 0.1 eV. Heat that electrons carry, which is most of a good metal's, is left out, and so is their scattering of phonons. In our test, InAs, InSb and black phosphorus, whose calculated gaps are under 0.1 eV, came within 13% of their measured conductivities. Cu, TiC and θ-TaN came within 15% of the lattice's part in published calculations that have that scattering, but W was 4 times as high. Al was about 2 to 3.5 times as high as published even without it. TiN, HfN, TaC and NbC, which were checked for their high values, were 4 to 9 times as high as published lattice parts.", "The strongest bonds set the cubic forces' share, which says little of a loosely held atom.", "The carriers' medians are weighted by the heat that each mode carries, and that of the free path needn't be the product of the other two. These medians follow whichever modes still carry the heat, so more scattering can raise them.", "The carriers' speed along a direction is only its part that way, and the figures that name no direction are of the mean.", "Branches are counted from the lowest at each wavevector.", "The phonons' mesh has 770 wavevectors, and a listed mode's share of the heat is that of all its equivalent wavevectors together. The modes nearest Γ also stand for the longer waves that the mesh misses, so their shares, and those of the lowest frequencies, depend on the mesh. The four-phonon rates are sampled at random, so the lifetime and share of a mode that is scattered mostly that way can be far off.", "Tunnelling between branches is in the conductivity, and is left out of the shares of the heat and of the medians.", "An element's sites are numbered in the order in which the structure lists them.", "The heat capacity and the diffusivity too are the vibrations' alone.", "The supercells' electrons are smeared by 0.2 eV, which weakens any anomaly that comes from the Fermi surface.", "Wavevectors q are in the reciprocal axes of the conventional cell.", "The remaining notes are on the crystal's structure and ground state.", "Without a U, r²SCAN can turn an insulating oxide or halide with moments into a metal.", "r²SCAN can give a metal moments that are too large, or that the real one lacks, and can choose the wrong order."], "caution": "The crystal's structure or ground state is in some doubt; see the notes after the results.", "values": {"conductivity_W_per_m_K": 9.0, "conductivity_by_axis_W_per_m_K": {"a": 6.1, "b": 6.2, "c": 14}, "principal_conductivities_W_per_m_K": [6.1, 6.2, 15], "isotopically_pure_conductivity_W_per_m_K": 9.1, "conductivity_in_100_nm_grains_W_per_m_K": 5.7, "conductivity_by_axis_within_one_100_nm_grain_W_per_m_K": {"a": 4.7, "b": 4.5, "c": 7.8}, "frequency_below_which_heat_is_carried_in_100_nm_grains_cm-1": {"50%": 74, "90%": 194}, "percent_of_heat_by_the_lowest_three_branches_in_100_nm_grains": 55, "lattice_thermal_diffusivity_mm2_per_s": 3.3, "isochoric_heat_capacity_MJ_per_m3_K": 2.71, "heat_carriers": {"median_free_path_nm": 40, "median_speed_km_per_s": 2.8, "median_lifetime_ps": 16, "percent_of_heat_capacity_that_carries_half_the_heat": 1.2}, "heat_carriers_along_the_best_direction": {"median_speed_km_per_s": 3.3, "median_lifetime_ps": 23, "percent_of_heat_capacity_that_carries_half_the_heat": 0.28}, "heat_carriers_along_the_worst_direction": {"median_speed_km_per_s": 1.5, "median_lifetime_ps": 11, "percent_of_heat_capacity_that_carries_half_the_heat": 1.8}, "frequency_below_which_heat_is_carried_cm-1": {"50%": 60, "90%": 168}, "percent_of_heat_by_frequency_cm-1": {"0 to 25": 13, "25 to 50": 22, "50 to 75": 31, "75 to 100": 11, "100 to 125": 4, "125 to 150": 5, "150 to 175": 5, "175 to 200": 3, "200 to 225": 3, "over 225": 3}, "percent_of_heat_by_branch": {"1": 27, "2": 18, "3": 24, "4": 5, "5": 3, "6": 2, "7 to 36": 21}, "modes_that_carry_the_most_heat": [{"branch": 1, "at": "q = (1/11, 0, 0)", "equivalent_wavevectors": 2, "frequency_cm-1": 12, "speed_km_per_s": 4.6, "lifetime_ps": 140, "percent_of_heat": 3.6}, {"branch": 1, "at": "q = (1/11, 1/5, 0)", "equivalent_wavevectors": 4, "frequency_cm-1": 18, "speed_km_per_s": 3.6, "lifetime_ps": 100, "percent_of_heat": 3.5}, {"branch": 3, "at": "q = (0, 1/5, 1/7)", "equivalent_wavevectors": 4, "frequency_cm-1": 56, "speed_km_per_s": 6.1, "lifetime_ps": 35, "percent_of_heat": 3.5}, {"branch": 3, "at": "q = (0, 0, 1/7)", "equivalent_wavevectors": 2, "frequency_cm-1": 52, "speed_km_per_s": 6.8, "lifetime_ps": 46, "percent_of_heat": 3.4}, {"branch": 3, "at": "q = (1/11, 1/5, 1/7)", "equivalent_wavevectors": 4, "frequency_cm-1": 66, "speed_km_per_s": 5.8, "lifetime_ps": 30, "percent_of_heat": 2.2}, {"branch": 3, "at": "q = (1/11, 0, −1/7)", "equivalent_wavevectors": 2, "frequency_cm-1": 44, "speed_km_per_s": 6.2, "lifetime_ps": 33, "percent_of_heat": 1.9}, {"branch": 3, "at": "q = (1/11, 0, 1/7)", "equivalent_wavevectors": 2, "frequency_cm-1": 64, "speed_km_per_s": 6.4, "lifetime_ps": 35, "percent_of_heat": 1.7}, {"branch": 1, "at": "q = (2/11, 1/5, 0)", "equivalent_wavevectors": 4, "frequency_cm-1": 28, "speed_km_per_s": 3.9, "lifetime_ps": 41, "percent_of_heat": 1.3}], "heat_capacity_weighted_anharmonic_linewidth_percent_of_frequency": 2.1, "cubic_forces_at_classical_thermal_displacements_percent_of_harmonic": 18, "four_phonon_percent_of_heat_carrying_phonons_scattering": 16, "tunnelling_percent_of_conductivity": 3}, "structure": {"cell": {"a": 5.174, "b": 8.957, "c": 6.569, "beta": 105.13}, "sites": [["Li", "2a", 0, 0, 0], ["Ag", "2d", 0, 0.5, 0.5], ["Ag", "4h", 0, 0.1682, 0.5], ["Ru", "4g", 0, 0.3331, 0], ["O", "4i", 0.4059, 0, 0.1684], ["O", "8j", 0.1187, 0.1742, 0.8318]], "relaxed_in": "r²SCAN", "starting_structure": "a measured one from the Crystallography Open Database"}, "ground_state": {"method": "r²SCAN", "program": "dft", "energy_above_hull_meV_per_atom": 0, "magnetic_order": "ferromagnetic", "kind_of_order_is_decided_in_this_method": false}, "notes_on_the_results": {"notes": ["The direction of the lowest principal value lies along a.", "The conductivity would be 29% higher without four-phonon scattering, and unchanged in the relaxation-time approximation.", "Our own correction for the longest sound waves, which phono3py's mesh samples poorly, gives 11% of the conductivity.", "The grains' walls are taken to scatter every phonon. The conductivity in grains includes 0.24 W/(m K) of tunnelling, which was calculated again with the walls' scattering added to the modes' widths. The values by axis within one grain include tunnelling.", "By the fitted force constants, the lowest optical mode at Γ is 81 cm⁻¹, moving the atoms mostly along a, with 51% of its kinetic energy on Ag (29% on Ag1 and 22% on Ag2), 37% on Ru and 12% on O; and the lowest mode of the waves that double the cell, at q = (0, 0, 1/2), is 36 cm⁻¹, moving the atoms mostly along a, with 68% of its kinetic energy on Ru and 30% on O (20% on O2). Under 40 cm⁻¹ the fit can be off by tens of cm⁻¹, and can hide a weak instability. A mode can be low because its atoms are heavy, so these shares needn't show which atom is held most loosely.", "A separate calculation of its harmonic spectrum, by frozen waves, found no imaginary mode at its own wavevectors.", "The remaining notes are on the crystal's structure and ground state.", "The magnetic order is undecided, since the lowest states are too close to rank with confidence.", "The ground state leaves out spin–orbit coupling, which is strong on Ru, and can change or remove the moments, and with them the order and any gap."]}, "run_times": {"this_property": ["Drawing of randomly displaced supercells: 2 s on 4 vCPUs (AMD EPYC).", "r²SCAN single point, 122 runs (spin-polarised): from 26 s (36 atoms, 40 k-points) to 2.5 min (60 atoms, 60 k-points) on 16 vCPUs, summing to 2.3 h.", "phono3py and FourPhonon, phonon Boltzmann transport with three-phonon scattering and randomly sampled four-phonon processes, after a fit of force constants to given forces (12 atoms, 770 three-phonon q-points): 6.4 min on 16 vCPUs (AMD EPYC).", "Together these used 38 vCPU-hours."]}}